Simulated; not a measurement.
{"formula": "ThCd2Pb", "space_group": "P4/mmm", "property": "electric field gradients and quadrupole couplings", "method": {"name": "r²SCAN", "program": "dft", "known_error": "In our tests on 74 crystals, 83 quadrupole couplings of various elements lay typically 10% from the measured ones, and within 25% four times in five, though small ones can be far off."}, "notes": ["The gradients are for atoms at rest. Vzz is the tensor's principal value of largest size. A coupling is the size of eQVzz/h, for the isotope's tabulated quadrupole moment Q (Stone, IAEA, INDC(NDS)-0833, 2021).", "Spin–orbit coupling is left out, which can move the gradients at and beside Th and Pb. In our tests it moved some heavy elements' by next to nothing, and Bi's in Bi₂Se₃ by over half.", "We haven't compared a gradient at Th and Pb with measurement, so the known error doesn't cover it."], "caution": "Some of these results are doubtful; see the notes after them.", "structure": {"cell": {"a": 4.631, "c": 4.973}, "sites": [["Th", "1a", 0, 0, 0], ["Cd", "2e", 0, 0.5, 0.5], ["Pb", "1c", 0.5, 0.5, 0]], "relaxed_in": "r²SCAN", "starting_structure": "a calculated one from the Open Quantum Materials Database"}, "values": {"sites": {"Th": {"Vzz_1e21_V_per_m2": 4.8, "asymmetry": 0.0, "Vzz_axis": "along c", "isotope": "229Th", "quadrupole_coupling_size_MHz": 361, "highest_NQR_line_MHz": 108}, "Cd": {"Vzz_1e21_V_per_m2": 7.04, "asymmetry": 0.57}, "Pb": {"Vzz_1e21_V_per_m2": 64.0, "asymmetry": 0.0}}}, "ground_state": {"method": "r²SCAN", "program": "dft", "energy_above_hull_meV_per_atom": 15, "magnetic_order": "none"}, "notes_on_the_results": {"notes": ["At Cd and Pb, a coarser mesh of k-points may change the gradient by up to a quarter, or by 0.04 × 10²¹ V/m² where it is small."]}, "run_times": {"this_property": ["r²SCAN single point with electric field gradients (4 atoms, 9,248 k-points): 36 s on 16 vCPUs (Intel Xeon).", "r²SCAN single point with electric field gradients (4 atoms, 3,564 k-points): 15 s on 4 vCPUs (AMD EPYC).", "Together these used 11 vCPU-minutes."]}}